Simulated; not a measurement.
{"formula": "Pd3Te2", "space_group": "Ibam", "property": "Bader charges", "method": {"name": "r²SCAN, with Bader's analysis of the density", "program": "our DFT code", "known_error": "In our tests on over 100 crystals, our DFT code's and VASP's mean charges of an element differed by 0.01 e in the median, and by about 0.3 e at most, in perchlorates, where our DFT code's match a calculation with all the electrons."}, "notes": ["Sites are numbered by element in the order of the structure's list, and are given only where an element's atoms differ by 0.05 e or more.", "A Bader charge is not an oxidation state: in a salt it's usually smaller, and in an alloy it also counts how the atoms share the space.", "Our own script averages the atoms' charges, and gives any maximum of the density on a bond between two like atoms of a non-metal or metalloid to those atoms.", "Electrons between the atoms, as in an electride, count as an atom's unless the density has a maximum there.", "The values leave out spin–orbit coupling."], "structure": {"cell": {"a": 6.565, "b": 10.977, "c": 5.554}, "sites": [["Pd", "4a", 0, 0, 0.25], ["Pd", "8j", 0.1493, 0.3904, 0], ["Te", "8j", 0.2509, 0.146, 0]], "relaxed_in": "r²SCAN", "starting_structure": "a calculated one from the Alexandria database"}, "values": {"mean_charges_e": {"Pd": -0.13, "Te": 0.19}, "charges_of_unlike_sites_e": {"Pd1": -0.17, "Pd2": -0.11}, "mean_basin_volumes_Å3": {"Pd": 17.8, "Te": 23.4}}, "ground_state": {"method": "r²SCAN", "program": "our DFT code", "energy_above_hull_meV_per_atom": 60, "magnetic_order": "none"}, "notes_on_the_results": {"notes": ["The remaining notes are on the crystal's structure and ground state.", "The crystal lies 60 meV per atom above another structure of this formula, one from OQMD in space group R32."]}, "run_times": {"this_property": ["Our DFT code, r²SCAN single point with Bader charges (10 atoms, 480 k-points): 34 s on 4 vCPUs (AMD EPYC)."]}}